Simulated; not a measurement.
{"formula": "SiC", "space_group": "F-43m", "property": "infrared spectrum", "method": {"name": "r²SCAN, from the harmonic vibrations at Γ and the Born charges", "program": "dft", "known_error": "In our tests of r²SCAN on 200 measured infrared and Raman lines of 41 crystals, half of the frequencies were within 1.6% and nine in ten within 7%, soft ones worst, but no intensity was compared with a measurement."}, "notes": ["By symmetry, the optical modes are T2, seen in both Raman and infrared spectra.", "The lines are at their harmonic, transverse frequencies. Stability away from Γ wasn't calculated. Intensities are areas, averaged over directions and for a mole of the formula as it's written. A relative one has the largest as 100. Only the main shares of the kinetic energy are given.", "The remaining notes are on the crystal's structure and ground state.", "The gap in r²SCAN is typically 20 to 30% too narrow, by our tests."], "caution": "The crystal's structure or ground state is in some doubt; see the notes after the results.", "structure": {"cell": {"a": 4.356}, "sites": [["Si", "4a", 0, 0, 0], ["C", "4c", 0.25, 0.25, 0.25]], "relaxed_in": "r²SCAN", "starting_structure": "a measured one from the Crystallography Open Database"}, "values": {"infrared_active_lines": 1, "strongest_line_cm-1": 799, "its_intensity_km_per_mol": 2572, "total_intensity_km_per_mol": 2572, "highest_polar_longitudinal_frequency_cm-1": 979, "lines": [{"frequency_cm-1": 799, "symmetry": "T2", "relative_intensity": 100, "raman_active": true, "kinetic_energy": "C 70%, Si 30%"}]}, "measured": ["The measured highest Raman-active phonon that isn't an LO mode is 795 cm⁻¹, by Raman spectroscopy, on a single crystal (Cheng et al., Nature Communications, 2022).", "A measured frequency includes anharmonicity, which a harmonic one leaves out, and a mode that the measurement doesn't see can lie higher.", "Measured: zone-centre LO phonon 972 cm⁻¹ (3C, bulk value).", "Measured: zone-centre LO phonon 972.7 cm⁻¹ (3C, single crystal, 298 K, zero-pressure value of fit to pressure-dependent data, Raman scattering).", "Measured: zone-centre LO phonon 972.7 cm⁻¹ (3C, Raman scattering)."], "ground_state": {"method": "r²SCAN", "program": "dft", "energy_above_hull_meV_per_atom": 0, "magnetic_order": "none"}, "notes_on_the_results": {"notes": ["The measured lines, matched by symmetry and order, are as quoted by Lei et al. (PMC6062540).", "The Born charges, as means over directions and each element's atoms, are 2.72 for Si and −2.72 for C. A flat surface's strongest phonon polariton, at which the permittivity is −1, lies at 957 cm⁻¹.", "The remaining notes are on the crystal's structure and ground state.", "One structure of this formula that might lie lower, SiC (space group R3m, with 98 atoms in its primitive cell), went uncalculated, so the energy above the hull may be too low."]}, "run_times": {"this_property": ["r²SCAN DFPT Γ-point phonons, permittivity and Born charges with their ground state (2 atoms, 432 k-points, 576-point k-mesh for the field's response in a reduced basis): 23 s on 4 vCPUs (Intel Xeon)."]}}